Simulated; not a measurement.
{"formula": "KSn2(AsO4)3", "space_group": "R-3c", "property": "dielectric response", "method": {"name": "r²SCAN perturbation theory, at 0 K", "program": "dft", "known_error": "In our tests against measurements, in r²SCAN, electronic permittivities of main-group and closed-shell compounds were typically 4% too high (65 crystals)."}, "notes": ["The indices and the reflectance, at normal incidence, hold well below the gap and above the vibrations, and the polarisability is by Clausius and Mossotti's relation. A single permittivity is a mean over directions, and the single index and the reflectance follow from the mean electronic permittivity. The principal indices are listed lowest first, and the birefringence is their spread.", "Tensors have x along a and y in the plane of a and b, and a Born tensor is that of the atom at its site's listed position, with a row for each direction of the field. An element's sites are numbered in the structure's order.", "The listed frequencies are harmonic, at Γ and transverse, with each degenerate set given once, and a negative one is imaginary. Stability away from Γ wasn't calculated.", "The values leave out spin–orbit coupling.", "The remaining notes are on the crystal's structure and ground state.", "The gap in r²SCAN is typically 20 to 30% too narrow, by our tests."], "caution": "Some of these results are doubtful; see the notes after them.", "structure": {"cell": {"a": 8.87, "c": 24.298}, "sites": [["K", "6b", 0, 0, 0], ["Sn", "12c", 0, 0, 0.1491], ["As", "18e", 0.2828, 0, 0.25], ["O", "36f", 0.0323, 0.1895, 0.905], ["O", "36f", 0.0637, 0.2157, 0.1945]], "relaxed_in": "r²SCAN", "starting_structure": "a calculated one from the Materials Cloud three-dimensional crystals database, as copied in the data set Massive Atomic Diversity"}, "values": {"static_permittivity": null, "electronic_permittivity": 2.92, "ionic_permittivity": null, "refractive_index": 1.71, "principal_refractive_indices": [1.705, 1.705, 1.716], "birefringence": 0.011, "reflectance_below_the_gap": 0.069, "electronic_polarisability_Å3_per_formula_unit": 25.7, "static_permittivity_tensor": null, "electronic_permittivity_tensor": [[2.91, 0, 0], [0, 2.91, 0], [0, 0, 2.95]], "born_charges_e": [{"site": "K", "mean": 1.24, "tensor": [[1.16, -0.02, 0], [0.02, 1.16, 0], [0, 0, 1.41]]}, {"site": "Sn", "mean": 4.62, "tensor": [[4.54, -0.32, 0], [0.32, 4.54, 0], [0, 0, 4.77]]}, {"site": "As", "mean": 3.67, "tensor": [[3.92, 0, 0], [0, 3.59, -0.28], [0, -0.58, 3.5]]}, {"site": "O1", "mean": -1.86, "tensor": [[-1.29, 0.65, 0.27], [0.7, -2.72, -0.66], [0.38, -0.79, -1.56]]}, {"site": "O2", "mean": -1.73, "tensor": [[-1.41, 0.44, 0.53], [0.47, -1.75, -0.79], [0.49, -0.67, -2.02]]}], "infrared_active_frequencies_cm-1": [62, 65, 77, 90, 136, 143, 176, 179, 185, 193, 202, 230, 301, 307, 326, 327, 368, 370, 385, 457, 499, 821, 863, 874, 897, 944, 1011], "permittivity_that_each_adds": null, "other_optical_frequencies_cm-1": [-87, 36, 94, 110, 110, 130, 131, 138, 140, 152, 158, 179, 198, 204, 218, 232, 237, 259, 301, 319, 321, 337, 344, 358, 359, 360, 385, 388, 396, 409, 410, 478, 515, 818, 867, 871, 885, 917, 946, 947, 973, 998, 998], "highest_polar_longitudinal_frequency_cm-1": 1013}, "ground_state": {"method": "r²SCAN", "program": "dft", "energy_above_hull_meV_per_atom": 13, "magnetic_order": "none"}, "notes_on_the_results": {"notes": ["The static permittivity is too unsure to count as a result. A vibration at Γ is imaginary, at 87i cm⁻¹, so in r²SCAN the crystal would distort, unless zero-point motion or heat holds it. The ions' response holds only at a minimum. Moving the atoms along the vibration at 87i cm⁻¹ would lower the space group to R-3. As calculated, the static permittivity would be 7.56 in the plane of a and b and 6.80 along c, with a mean of 7.31.", "The lowest optical vibration's kinetic energy is 97% O, and the highest one's 87% O and 13% As.", "By site, the lowest vibration's kinetic energy is 73% O1 and 24% O2.", "The structure's symmetry forbids piezoelectricity.", "The remaining notes are on the crystal's structure and ground state.", "The crystal lies 13 meV per atom above another structure of this formula, one built by analogy with a form of KSn₂P₃O₁₂, in space group R-3."]}, "run_times": {"this_property": ["r²SCAN DFPT Γ-point phonons, permittivity and Born charges with their ground state (36 atoms, 3×3×3 k-mesh, further k-points of its own for the field's response): 2.5 min on 16 vCPUs (Intel Xeon)."]}}